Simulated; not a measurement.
{"formula": "Ga6Sn", "space_group": "P4/nbm", "property": "Bader charges", "method": {"name": "r²SCAN, with Bader's analysis of the density", "program": "our DFT code", "known_error": "In our tests on over 100 crystals, our DFT code's and VASP's mean charges of an element differed by 0.01 e in the median, and by about 0.3 e at most, in perchlorates, where our DFT code's match a calculation with all the electrons."}, "notes": ["Sites are numbered by element in the order of the structure's list, and are given only where an element's atoms differ by 0.05 e or more.", "A Bader charge is not an oxidation state: in a salt it's usually smaller, and in an alloy it also counts how the atoms share the space.", "Our own script averages the atoms' charges, and gives any maximum of the density on a bond between two like atoms of a non-metal or metalloid to those atoms.", "Electrons between the atoms, as in an electride, count as an atom's unless the density has a maximum there.", "The values leave out spin–orbit coupling.", "The remaining notes are on the crystal's structure and ground state.", "r²SCAN puts grey tin, the reference for Sn, about 0.1 eV per atom too far below white tin, the metal (against the real difference in Mehl et al., arXiv:2010.07168). So a metal's formation energy can be about 0.1 eV too high for each Sn atom, as our fit to measured intermetallics also finds, with a wide scatter. That changes its energy above the hull only where elemental Sn is a competing phase."], "structure": {"origin_choice": 2, "cell": {"a": 6, "c": 7.649}, "sites": [["Ga", "4g", 0.25, 0.25, 0.1663], ["Ga", "8m", 0.0843, 0.9157, 0.3581], ["Sn", "2c", 0.75, 0.25, 0]], "relaxed_in": "r²SCAN", "starting_structure": "a calculated one from the Alexandria database"}, "values": {"mean_charges_e": {"Ga": -0.05, "Sn": 0.31}, "charges_of_unlike_sites_e": {"Ga1": -0.14, "Ga2": -0.01}, "mean_basin_volumes_Å3": {"Ga": 18.7, "Sn": 25.3}}, "ground_state": {"method": "r²SCAN", "program": "our DFT code", "energy_above_hull_meV_per_atom": 115, "magnetic_order": "none"}, "run_times": {"this_property": ["Our DFT code, r²SCAN single point with Bader charges (14 atoms, 320 k-points): 48 s on 4 vCPUs (Intel Xeon)."]}}